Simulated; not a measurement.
{"formula": "Ni3Au5", "space_group": "Cmmm", "property": "relaxed structure and formation energy", "method": {"name": "r²SCAN", "program": "our DFT code", "known_error": "On magnetic metals in our tests, it missed measured formation enthalpies by 0.08 eV per atom and volumes by 2% on average. Its competing phases and elements may have used any of our builds. Put on one zero, their energies agreed within 0.13 meV per atom in nine of ten, but about one magnetic run in fifty ended in another state."}, "notes": ["The values with spin–orbit coupling rest on a further run, with no atom moved and the spins started along c. All the others leave it out. In our tests on six compounds, our DFT code and VASP differed by 0.01 eV per atom on average in the coupling's effect on the formation energy.", "The hull is built from a list of measured and predicted phases of these elements, in the same method. Most of those were relaxed by a learned potential and then loosely by DFT, which in a few left the potential's cell as it was.", "In our tests the cohesive energies of 22 transition metals missed by 0.4 eV per atom on average, and a compound carries its elements' errors in proportion.", "The states at the Fermi level are averaged over about 0.1 eV.", "A label such as Ni1 counts that element's sites, in the structure's order.", "The formation energy is relative to ferromagnetic fcc Ni and fcc Au.", "Our list of phases has no other structure of this formula, so none was compared.", "r²SCAN can give a metal moments that are too large, or that the real one lacks, and can choose the wrong order."], "caution": "Some of these results are doubtful; see the notes after them.", "values": {"formation_energy_eV_per_atom": 0.129, "energy_above_hull_meV_per_atom": 129, "cohesive_energy_eV_per_atom": 3.76, "band_gap_eV": 0.0, "states_at_fermi_level_per_eV_per_atom": 0.67, "unenhanced_sommerfeld_coefficient_mJ_per_K2_per_mol_of_atoms": 1.58, "density_g_per_cm3": 16.05, "volume_Å3_per_atom": 15.01, "magnetic_order": "antiferromagnetic", "kind_of_order_is_decided_in_this_method": true, "net_moment_μB_per_formula_unit": 0.0, "formation_energy_with_spin_orbit_eV_per_atom": 0.107, "band_gap_with_spin_orbit_eV": 0.0, "states_at_fermi_level_with_spin_orbit_per_eV_per_atom": 0.7, "dimensions_of_bonding": 3, "is_polar": false, "nearest_neighbours_Å": {"Ni–Au": 2.61, "Au–Au": 2.75}, "neighbours": {"Ni1": "8 Au (4 at 2.61 and 4 at 2.75 Å) and 4 Ni at 2.86 Å [cuboctahedron]", "Ni2": "10 Au at 2.66 to 2.85 Å and 2 Ni at 2.86 Å [cuboctahedron]", "Au1": "8 Au (4 at 2.75 and 4 at 2.85 Å) and 4 Ni at 2.82 Å [cuboctahedron]", "Au2": "6 Ni (4 at 2.73 and 2 at 2.75 Å) and 6 Au (2 at 2.75 and 4 at 2.84 Å) [cuboctahedron]", "Au3": "6 Ni (2 at 2.61, 2 at 2.66 and 2 at 2.85 Å) and 6 Au (4 at 2.84 and 2 at 2.85 Å) [cuboctahedron]"}, "lowest_mixture_of_other_formulas": [{"formula": "Au", "share_of_atoms": 0.625}, {"formula": "Ni", "share_of_atoms": 0.375}], "energy_above_that_mixture_meV_per_atom": 129}, "structure": {"cell": {"a": 7.452, "b": 8.089, "c": 3.984}, "sites": [["Ni", "2a", 0, 0, 0], ["Ni", "4j", 0, 0.2536, 0.5], ["Au", "2b", 0.5, 0, 0], ["Au", "4e", 0.25, 0.25, 0], ["Au", "4h", 0.2266, 0, 0.5]], "relaxed_in": "r²SCAN", "before_relaxation": {"source": "a guess, made by putting other elements into a known structure and scaling its cell", "space_group": "Cmmm", "cell": {"a": 7.578, "b": 7.846, "c": 3.906}, "sites": [["Ni", "2a", 0, 0, 0], ["Ni", "4j", 0, 0.2593, 0.5], ["Au", "2b", 0.5, 0, 0], ["Au", "4e", 0.25, 0.25, 0], ["Au", "4h", 0.2497, 0, 0.5]]}}, "notes_on_the_results": {"notes": ["DFT reaches this structure both by itself and after a learned potential has taken the relaxation's first steps. No distortion of lower symmetry was looked for, except any that an order of spins or orbitals brings, so the crystal may be unstable against one.", "In its magnetic order, a distortion strains the crystal by up to 1.0% and shifts atoms by up to 0.01 Å, which is averaged out in the structure that is given."]}, "run_times": {"relaxation_and_ground_state": ["The learned potential PET-OMat, first guess at the structure, which DFT may not use (8 atoms): 10 s on 4 vCPUs (AMD EPYC).", "Our DFT code, r²SCAN single point, 7 runs (8 atoms): from 12 s (288 k-points, light settings) to 38 s (288 k-points, spin-polarised, light settings) on 4 vCPUs (AMD EPYC), summing to 2.8 min.", "Our DFT code, r²SCAN single point, 13 runs (spin-polarised): from 13 s (8 atoms, 792 k-points) to 68 s (16 atoms, 400 k-points) on 16 vCPUs (AMD EPYC), summing to 6.5 min.", "Our DFT code, r²SCAN relaxation, 4 runs (spin-polarised): from 11 s (8 atoms, 300 k-points, 5 steps) to 2.2 min (16 atoms, 400 k-points, 7 steps) on 16 vCPUs (AMD EPYC), summing to 3.5 min.", "Our DFT code, r²SCAN relaxation (8 atoms, 128 k-points, spin-polarised, 6 steps): 40 s on 4 vCPUs (AMD EPYC).", "Our DFT code, r²SCAN single point (8 atoms, 72 k-points, spin-polarised): 28 s on 4 vCPUs (AMD EPYC).", "Our DFT code, r²SCAN single point (16 atoms, 144 k-points, spin-polarised, light settings): 2.8 min on 16 vCPUs (AMD EPYC).", "Our DFT code, r²SCAN single point with band energies (16 atoms, 400 k-points, bands at 242 k-points, spin-polarised): 1.7 min on 16 vCPUs (AMD EPYC).", "Our DFT code, r²SCAN single point with density of states (16 atoms, 96 k-points, 768-point k-mesh for the density of states, spin-polarised): 57 s on 16 vCPUs (AMD EPYC).", "Our DFT code, r²SCAN+SOC single point with density of states (16 atoms, 96 k-points, 768-point k-mesh for the density of states): 3.7 min on 16 vCPUs (AMD EPYC).", "Together these used 5.4 vCPU-hours."]}}